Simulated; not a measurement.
{"formula": "SmTl3", "space_group": "Pm-3m", "property": "electric field gradients and quadrupole couplings", "method": {"name": "r²SCAN", "program": "our DFT code", "known_error": "In our tests on 74 crystals, 83 quadrupole couplings of various elements lay typically 10% from the measured ones, and within 25% four times in five, though small ones can be far off."}, "notes": ["The gradients are for atoms at rest. Vzz is the tensor's principal value of largest size.", "Spin–orbit coupling is left out, which can move the gradients at and beside Tl. In our tests it moved some heavy elements' by next to nothing, and Bi's in Bi₂Se₃ by over half.", "We haven't compared a gradient at Tl with measurement, so the known error doesn't cover it.", "In our tests on five metals of lanthanides with 4f in the core, each relaxed in both codes, our DFT code's and VASP's gradients at atoms other than the lanthanide and Pt differed by up to a quarter, and small ones and their asymmetries by more.", "The remaining notes are on the crystal's structure and ground state.", "Sm is calculated as trivalent, with its 4f electrons held in the core, so their moment and levels are left out. Its PAW file is pslibrary's, regenerated with an added f projector that was set by agreement with VASP.", "The ground state's values with spin–orbit coupling are our DFT code's without it, plus the changes that VASP finds in r²SCAN, since our DFT code can't add it with our PAW files that hold 4f electrons in the core."], "structure": {"cell": {"a": 4.762}, "sites": [["Sm", "1a", 0, 0, 0], ["Tl", "3c", 0, 0.5, 0.5]], "relaxed_in": "r²SCAN", "starting_structure": "a measured one from the Crystallography Open Database"}, "values": {"sites": {"Sm": {"Vzz_1e21_V_per_m2": 0.0}, "Tl": {"Vzz_1e21_V_per_m2": 29.1, "asymmetry": 0.0, "Vzz_axis": "along ⟨100⟩"}}}, "ground_state": {"method": "r²SCAN", "program": "our DFT code", "energy_above_hull_meV_per_atom": 0, "magnetic_order_without_4f_moments": "none"}, "notes_on_the_results": {"notes": ["Among the atoms of Tl, Vzz lies along 3 different directions.", "By Löwdin's projections, Tl's p orbital along the axis of Vzz holds 0.49 electrons, and the two across it 0.68 each on average. These counts move charge from anions to cations, so they compare only between sites with like neighbours, and to about 0.03 electron. In our tests an imbalance of under 0.2 electron followed the gradient poorly.", "The remaining notes are on the crystal's structure and ground state.", "An estimate puts this formula's other structure higher. It rests on a stored DFT result in VASP's r²SCAN+rVV10, shifted by a fit to the scale of our DFT code's r²SCAN. Only the shift depends on a structure that a learned potential relaxed.", "Spin–orbit coupling takes the ground state's density of states at the Fermi level from 0.47 to 0.57 per eV per atom."]}, "run_times": {"this_property": ["Our DFT code, r²SCAN single point with electric field gradients, 2 runs (4 atoms): 8 s (3,456 k-points) and 18 s (9,826 k-points) on 4 vCPUs (AMD EPYC).", "Our DFT code, r²SCAN single point (4 atoms, 2,048 k-points): 9 s on 4 vCPUs (AMD EPYC).", "Together these used 2.3 vCPU-minutes."]}}